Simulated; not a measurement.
{"material": "amorphous Al₄₈La₂₃B₁₆Si₁₃ oxynitride with 31% N", "family": "silicate glasses and oxynitrides", "design": {"base": "Al", "second": "Si", "second_percent": 13, "third": "B", "third_percent": 16, "fourth": "La", "fourth_percent": 23, "nitrogen": 31}, "nominal_atomic_percent": {"Al": 20.38, "B": 6.79, "La": 9.77, "N": 17.84, "O": 39.7, "Si": 5.52}, "method": "One cell of this glass, which learned potentials quenched from the melt and DFT then relaxed. One cell's values scatter about the glass's. Springs kept the hot anions from pairing. So fast a quench leaves more disorder than a real glass has, and the composition may really crystallise or unmix. VASP then calculated the cells in r²SCAN+rVV10 at one k-point, without spin. A learned potential proposes how the ions follow a strain or a field, and directions in which it slides are pinned. That can leave one cell's modulus a fifth too high. The moduli are Voigt's averages, an upper bound. Neighbours are counted within 1.32 times the cation's usual distance to its three nearest anions, and their means are over the cations. The mean bond length averages each kind of bond's median. The formation energy is from the elements' crystals and molecules, with no correction. The electrons' responses are plain r²SCAN's. The spectrum is of independent electrons on a finer mesh, with the empty bands raised by HSE06's shift. Tauc's line is fitted where α is 30,000 to 200,000 per cm, and no gap is given where it ends well below the cells' lowest transitions. The index is at 633 nm, from ε∞ in a finite field, with that spectrum's dispersion.", "check_against_measurements": {"summary": "Against measurements on dense films and bulk glasses of oxides and oxynitrides, this method's mean error, and its root-mean-square error in a change, were: density 1% low and 5% (45 cases); Young's modulus 18% low and 21% (29 cases); index 1% high and 3% (34 cases); dielectric constant κ 3% low and 37% (76 cases); Tauc gap 13% low and 23% (31 cases, and 1 with no value). Over amorphous materials of all sorts, they were 1% high and 2% for 50 bond lengths, and 1% high and 13% for 53 coordination numbers. No formation energy or thermal conductivity was compared.", "properties": {"density": {"bar": "met", "least_change_taken_as_resolved": "12%"}, "Young's modulus": {"bar": "missed, with an error in a change of 21% (23% among films), against a bar of 11% and 64% for predicting no change", "least_change_taken_as_resolved": "26%"}, "refractive index": {"bar": "missed, with an error in a change of 4.1% among films, against a bar of 3.5% and 19% for predicting no change", "least_change_taken_as_resolved": "7%"}, "dielectric constant κ": {"bar": "missed, with an error in a change of 37% (45% among films), against a bar of 15% and 90% for predicting no change", "least_change_taken_as_resolved": "57%"}, "Tauc gap": {"bar": "missed, with an error in a change of 23%, against a bar of 9% and 39% for predicting no change", "least_change_taken_as_resolved": "26%"}, "mean bond length": {"bar": "missed, with an error in a change of 2.7% among films, against a bar of 2% and 22% for predicting no change", "least_change_taken_as_resolved": "4%"}, "mean coordination number": {"bar": "missed, with an error in a change of 13% (15% among films), against a bar of 10% and 69% for predicting no change", "least_change_taken_as_resolved": "17%"}}}, "atoms_in_the_cell": {"Al": 20, "B": 7, "La": 9, "N": 18, "O": 39, "Si": 6}, "density_g_per_cm3": 4.025, "youngs_modulus_gpa": 127.879, "mean_coordination": 4.833, "mean_bond_length_angstrom": 2.047, "formation_energy_ev_per_atom": -2.596, "bulk_modulus_gpa": 97.723, "shear_modulus_gpa": 49.879, "failures": [], "structure_from_the_learned_potential": {"cubic_cell_side_angstrom": 10.635, "positions_angstrom": {"Al": [[0.553, 7.098, 1.03], [5.124, 2.344, 5.55], [7.544, 8.076, 10.36], [9.182, 5.743, 9.338], [6.789, 10.13, 4.686], [0.477, 1.341, 7.249], [7.593, 3.276, 9.465], [1.812, 3.466, 5.993], [0.972, 0.532, 4.181], [3.446, 2.44, 3.24], [3.81, 10.131, 4.335], [0.192, 1.59, 1.316], [1.869, 5.146, 3.386], [9.03, 0.506, 9.686], [2.787, 6.516, 7.384], [3.244, 6.48, 10.352], [0.177, 3.053, 9.262], [6.535, 5.754, 0.599], [1.77, 4.254, 0.878], [4.226, 5.33, 5.532]], "B": [[5.708, 1.087, 2.99], [8.262, 6.103, 6.78], [8.58, 0.113, 5.743], [2.286, 10.268, 6.478], [3.055, 7.311, 3.971], [10.186, 8.875, 9.876], [2.682, 0.269, 1.894]], "La": [[8.767, 9.745, 2.17], [9.644, 8.601, 7.007], [4.34, 3.955, 8.894], [5.601, 0.731, 10.584], [5.122, 8.262, 1.846], [5.521, 8.487, 7.613], [9.238, 2.688, 4.545], [7.841, 6.537, 3.619], [2.271, 9.555, 9.952]], "N": [[7.558, 1.44, 8.999], [2.637, 4.817, 10.066], [2.084, 0.426, 7.666], [1.608, 7.163, 4.072], [5.207, 2.372, 2.499], [7.295, 10.187, 6.532], [3.832, 8.417, 3.776], [9.36, 0.757, 6.789], [9.921, 7.303, 5.004], [2.696, 0.655, 3.309], [7.127, 2.294, 6.228], [8.805, 9.258, 9.642], [7.359, 7.455, 1.445], [5.354, 0.665, 4.365], [5.583, 4.211, 5.574], [8.518, 0.183, 4.366], [6.568, 3.717, 0.273], [0.862, 4.693, 4.921]], "O": [[1.053, 5.542, 1.862], [9.253, 3.944, 9.328], [3.372, 2.919, 4.942], [6.763, 4.178, 8.15], [4.267, 6.867, 6.442], [4.927, 6.37, 0.189], [7.827, 3.202, 2.843], [3.618, 1.841, 9.568], [0.892, 1.889, 5.497], [3.279, 7.408, 8.808], [0.038, 1.639, 3.039], [6.829, 8.566, 3.914], [6.066, 9.01, 10.062], [8.193, 4.887, 6.033], [3.516, 5.886, 3.97], [3.757, 10.3, 1.256], [1.627, 0.57, 1.068], [0.414, 8.808, 8.803], [0.607, 3.032, 0.359], [0.265, 9.637, 3.407], [10.492, 1.304, 9.057], [10.379, 6.421, 10.295], [10.041, 7.487, 2.43], [7.552, 6.352, 9.738], [4.443, 1.995, 7.179], [2.491, 3.666, 2.434], [1.207, 6.871, 6.803], [0.11, 8.916, 0.49], [1.208, 9.983, 5.681], [2.996, 4.764, 6.828], [9.299, 0.921, 0.743], [2.344, 7.591, 0.741], [0.951, 3.109, 7.659], [6.205, 5.148, 2.342], [6.42, 0.212, 2.176], [3.571, 9.959, 6.088], [4.434, 10.326, 8.649], [7.412, 7.119, 6.579], [9.303, 6.226, 7.658]], "Si": [[6.46, 3.538, 2.02], [0.676, 6.328, 5.364], [0.202, 8.06, 3.74], [7.676, 1.109, 7.32], [6.898, 3.94, 6.532], [3.615, 1.004, 8.142]]}}, "structure_relaxed_by_dft": {"cubic_cell_side_angstrom": 10.628, "positions_angstrom": {"Al": [[0.558, 7.105, 1.034], [5.133, 2.349, 5.55], [7.532, 8.06, 10.348], [9.174, 5.755, 9.32], [6.802, 10.114, 4.685], [0.481, 1.335, 7.256], [7.603, 3.277, 9.461], [1.815, 3.454, 5.987], [0.975, 0.521, 4.183], [3.448, 2.441, 3.244], [3.822, 10.115, 4.337], [0.192, 1.588, 1.316], [1.871, 5.131, 3.376], [9.029, 0.506, 9.685], [2.767, 6.511, 7.384], [3.225, 6.482, 10.318], [0.193, 3.066, 9.259], [6.532, 5.749, 0.572], [1.774, 4.248, 0.865], [4.214, 5.313, 5.53]], "B": [[5.727, 1.09, 2.994], [8.268, 6.109, 6.762], [8.579, 0.132, 5.734], [2.285, 10.241, 6.492], [3.037, 7.309, 3.974], [10.18, 8.85, 9.882], [2.686, 0.265, 1.904]], "La": [[8.76, 9.717, 2.172], [9.671, 8.608, 6.989], [4.345, 3.965, 8.899], [5.61, 0.724, 10.59], [5.105, 8.215, 1.831], [5.512, 8.469, 7.604], [9.259, 2.715, 4.551], [7.768, 6.49, 3.62], [2.258, 9.558, 9.951]], "N": [[7.548, 1.439, 9.001], [2.589, 4.824, 10.011], [2.092, 0.417, 7.675], [1.594, 7.155, 4.073], [5.217, 2.373, 2.504], [7.295, 10.181, 6.528], [3.827, 8.405, 3.759], [9.357, 0.771, 6.788], [9.889, 7.268, 4.99], [2.704, 0.647, 3.316], [7.121, 2.297, 6.229], [8.803, 9.247, 9.66], [7.343, 7.39, 1.426], [5.366, 0.663, 4.365], [5.59, 4.22, 5.563], [8.521, 0.185, 4.359], [6.599, 3.728, 0.29], [0.848, 4.667, 4.904]], "O": [[1.071, 5.545, 1.846], [9.258, 3.957, 9.315], [3.368, 2.924, 4.943], [6.763, 4.173, 8.148], [4.267, 6.842, 6.459], [4.922, 6.333, 0.096], [7.809, 3.339, 2.905], [3.632, 1.846, 9.572], [0.906, 1.865, 5.498], [3.249, 7.437, 8.794], [0.048, 1.64, 3.043], [6.836, 8.56, 3.892], [6.067, 9.022, 10.095], [8.204, 4.882, 6.023], [3.503, 5.876, 3.973], [3.76, 10.283, 1.258], [1.632, 0.576, 1.071], [0.413, 8.791, 8.796], [0.599, 3.032, 0.369], [0.257, 9.622, 3.421], [10.489, 1.311, 9.057], [10.343, 6.468, 10.29], [10.022, 7.474, 2.422], [7.535, 6.359, 9.693], [4.438, 1.995, 7.169], [2.501, 3.656, 2.416], [1.192, 6.863, 6.788], [0.135, 8.917, 0.5], [1.194, 9.962, 5.7], [2.979, 4.758, 6.819], [9.289, 0.916, 0.752], [2.361, 7.582, 0.749], [0.959, 3.101, 7.649], [6.098, 5.173, 2.32], [6.446, 0.217, 2.172], [3.572, 9.931, 6.088], [4.449, 10.321, 8.649], [7.396, 7.112, 6.572], [9.311, 6.234, 7.64]], "Si": [[6.435, 3.571, 2.034], [0.652, 6.3, 5.358], [0.183, 8.039, 3.741], [7.666, 1.108, 7.32], [6.898, 3.944, 6.525], [3.623, 1.004, 8.143]]}}, "run_times": ["melt and quench on the learned potential PET-MAD-S 1.6, 6 runs (99 to 101 atoms): 4,846 to 6,591 s each on 4 vCPUs (AMD EPYC).", "r²SCAN+rVV10 relaxation in VASP, 6 runs (99 to 101 atoms): 410 to 1,268 s each on 16 vCPUs (AMD EPYC).", "r²SCAN response to a field in VASP, 4 runs (99 to 101 atoms): 1,200 to 1,924 s each on 16 vCPUs (AMD EPYC).", "r²SCAN+rVV10 force constants in VASP, 4 runs (99 to 101 atoms): 455 to 864 s each on 16 vCPUs (AMD EPYC, Intel Xeon).", "r²SCAN+rVV10 elastic constants in VASP, 6 runs (99 to 101 atoms): 720 to 1,636 s each on 16 vCPUs (AMD EPYC, Intel Xeon).", "HSE06 levels in VASP, 4 runs (99 to 101 atoms): 229 to 316 s each on 16 vCPUs (AMD EPYC).", "r²SCAN optical spectrum in VASP, 4 runs (99 to 101 atoms): 497 to 959 s each on 16 vCPUs (AMD EPYC, Intel Xeon)."]}